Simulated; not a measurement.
{"formula": "FeCo4Ga3", "space_group": "R-3m", "property": "relaxed structure and formation energy", "method": {"name": "r²SCAN", "program": "dft", "known_error": "On magnetic metals in our tests, it missed measured formation enthalpies by 0.08 eV per atom and volumes by 2% on average. Its competing phases and elements may have used one too. Put on one zero, their energies agreed within 0.13 meV per atom in nine of ten, but about one magnetic run in fifty ended in another state."}, "notes": ["A learned potential took the relaxation's first steps, and DFT finished it. No distortion of lower symmetry was looked for, except any that an order of spins or orbitals brings, so the crystal may be unstable against one.", "The hull is built from a list of measured and predicted phases of these elements, in the same method. Most of those were relaxed by a learned potential and then loosely by DFT, which in a few left the potential's cell as it was.", "In our tests the cohesive energies of 22 transition metals missed by 0.4 eV per atom on average, and a compound carries its elements' errors in proportion.", "The states at the Fermi level are averaged over about 0.1 eV.", "A label such as Co1 counts that element's sites, in the structure's order.", "The formation energy is relative to ferromagnetic bcc Fe, ferromagnetic fcc Co (lower in r²SCAN than its usual form) and α-Ga.", "r²SCAN puts the magnetic metals Cr, Fe and Co too low in energy beside many of their compounds, so one that has been made can seem unstable, most of all where that element is among its competing phases. In our tests, the formation energies of CoSb, Co₂P, Zr₂Co, HfCo₂, FeGe, FeSi and Cr₃Si lay about 0.1 to 0.2 eV per atom above measured ones, but those of Pt's alloys with Cr or Fe (CrPt₃, FePt, FePt₃ and Fe₃Pt) lay about as far below.", "r²SCAN can give a metal moments that are too large, or that the real one lacks, and can choose the wrong order."], "caution": "Some of these results are doubtful; see the notes after them.", "structure": {"cell": {"a": 4.028, "c": 19.893}, "sites": [["Fe", "3a", 0, 0, 0], ["Co", "6c", 0, 0, 0.1255], ["Co", "6c", 0, 0, 0.3749], ["Ga", "3b", 0, 0, 0.5], ["Ga", "6c", 0, 0, 0.2527]], "relaxed_in": "r²SCAN", "before_relaxation": {"source": "a guess, made by putting other elements into another crystal's structure, and relaxing or resizing it with learned potentials", "space_group": "R-3m", "cell": {"a": 4.021, "c": 19.78}, "sites": [["Fe", "3a", 0, 0, 0], ["Co", "6c", 0, 0, 0.125], ["Co", "6c", 0, 0, 0.3749], ["Ga", "3b", 0, 0, 0.5], ["Ga", "6c", 0, 0, 0.2521]]}}, "values": {"formation_energy_eV_per_atom": -0.198, "energy_above_hull_meV_per_atom": 23, "cohesive_energy_eV_per_atom": 4.21, "band_gap_eV": 0.0, "states_at_fermi_level_per_eV_per_atom": 0.58, "unenhanced_sommerfeld_coefficient_mJ_per_K2_per_mol_of_atoms": 1.37, "density_g_per_cm3": 8.92, "volume_Å3_per_atom": 11.65, "magnetic_order": "antiferromagnetic", "kind_of_order_is_decided_in_this_method": true, "net_moment_μB_per_formula_unit": 0.0, "dimensions_of_bonding": 3, "is_polar": false, "nearest_neighbours_Å": {"Co–Ga": 2.43, "Fe–Co": 2.47}, "neighbours": {"Fe": "8 Co (6 at 2.47 and 2 at 2.50 Å) and 6 Ga at 2.83 Å", "Co1": "7 Ga (3 at 2.47, 3 at 2.49 and 1 at 2.53 Å), 1 Fe at 2.50 Å and 6 Co (3 at 2.84 and 3 at 2.86 Å)", "Co2": "5 Ga (1 at 2.43, 3 at 2.45 and 1 at 2.49 Å), 3 Fe at 2.47 Å and 6 Co (3 at 2.85 and 3 at 2.86 Å)", "Ga1": "8 Co (6 at 2.47 and 2 at 2.49 Å) and 6 Ga at 2.89 Å", "Ga2": "8 Co at 2.43 to 2.53 Å, 3 Fe at 2.83 Å and 3 Ga at 2.89 Å"}, "lowest_mixture_of_other_formulas": [{"formula": "CoGa", "space_group": "Pm-3m", "share_of_atoms": 0.5, "formation_energy_eV_per_atom": -0.189, "structure_is_from": "the Materials Project"}, {"formula": "Co2FeGa", "space_group": "Fm-3m", "share_of_atoms": 0.5, "formation_energy_eV_per_atom": -0.252, "structure_is_from": "the Materials Project"}], "energy_above_that_mixture_meV_per_atom": 23}, "notes_on_the_results": {"notes": ["Learned potentials relaxed some other structures of this formula and put them higher, and DFT didn't calculate them, so one may still be lower. The nearest is in space group P4/mmm, and is estimated to lie about 15 meV per atom higher.", "The relaxed crystal is itself among the listed phases, one built by analogy with a form of MgCo₄Ga₃."]}, "run_times": {"relaxation_and_ground_state": ["The learned potential PET-OMat, first guess at the structure, which DFT may not use (8 atoms): 9 s on 4 vCPUs (Intel Xeon).", "r²SCAN single point, 7 runs: from 8 s (8 atoms, 392 k-points, light settings) to 26 s (8 atoms, 864 k-points, spin-polarised) on 4 vCPUs (AMD EPYC), summing to 95 s.", "r²SCAN single point, 3 runs (16 atoms, spin-polarised): from 10 s to 14 s (both of those: 196 k-points, light settings) on 16 vCPUs (AMD EPYC), summing to 37 s.", "r²SCAN relaxation, 3 runs (spin-polarised): from 10 s (8 atoms, 500 k-points, 5 steps) to 32 s (16 atoms, 225 k-points, 6 steps) on 16 vCPUs (AMD EPYC), summing to 55 s.", "r²SCAN single point, 9 runs (spin-polarised, light settings): from 67 s to 3.8 min (both of those: 8 atoms, 392 k-points) on 4 vCPUs (AMD EPYC), summing to 20 min.", "r²SCAN single point, 9 runs (spin-polarised, light settings): from 87 s (16 atoms, 196 k-points) to 9.8 min (32 atoms, 108 k-points) on 16 vCPUs (AMD EPYC), summing to 43 min.", "r²SCAN single point, with its SCF unconverged (16 atoms, 196 k-points, spin-polarised, light settings): 3.9 min on 4 vCPUs (AMD EPYC).", "r²SCAN single point with band energies (16 atoms, 432 k-points, bands at 111 k-points, spin-polarised): 26 s on 16 vCPUs (AMD EPYC).", "Together these used 14 vCPU-hours."]}}